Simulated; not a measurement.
{"material": "amorphous Al₄₈Si₂₅Na₁₅Y₁₂ oxide", "family": "silicate glasses and oxynitrides", "design": {"base": "Al", "second": "Y", "second_percent": 12, "third": "Si", "third_percent": 25, "fourth": "Na", "fourth_percent": 15, "nitrogen": 0}, "nominal_atomic_percent": {"Al": 19.39, "Na": 6.06, "O": 59.6, "Si": 10.1, "Y": 4.85}, "method": "One cell of this glass, which learned potentials quenched from the melt and DFT then relaxed. One cell's values scatter about the glass's. Springs kept the hot anions from pairing. So fast a quench leaves more disorder than a real glass has, and the composition may really crystallise or unmix. VASP then calculated the cells in r²SCAN+rVV10 at one k-point, without spin. A cell counts as relaxed if no force is over 0.15 eV/Å. A learned potential proposes how the ions follow a strain or a field, and directions in which it slides are pinned. That can leave one cell's modulus a fifth too high. The moduli are Voigt's averages, an upper bound. Neighbours are counted within 1.32 times the cation's usual distance to its three nearest anions, and their means are over the cations. The mean bond length averages each kind of bond's median. The formation energy is from the elements' crystals and molecules, whose runs had their own cutoff and k-meshes, with no correction. The electrons' responses are plain r²SCAN's. The spectrum is of independent electrons on a finer mesh, with the empty bands raised by HSE06's shift. Tauc's line is fitted where α is 30,000 to 200,000 per cm, and no gap is given where it ends well below the cells' lowest transitions. The index is at 633 nm, from ε∞ in a finite field, with that spectrum's dispersion.", "check_against_measurements": {"summary": "Against measurements on dense films and bulk glasses of oxides and oxynitrides, this method's mean error, and its root-mean-square error in a change, were: density 1% low and 5% (45 cases); Young's modulus 18% low and 21% (29 cases); index 1% high and 3% (34 cases); dielectric constant κ 3% low and 37% (76 cases); Tauc gap 13% low and 23% (31 cases, and 1 with no value). Over amorphous materials of all sorts, they were 1% high and 2% for 50 bond lengths, and 1% high and 13% for 53 coordination numbers. No formation energy or thermal conductivity was compared.", "properties": {"density": {"bar": "met", "least_change_taken_as_resolved": "12%"}, "Young's modulus": {"bar": "missed, with an error in a change of 21% (23% among films), against a bar of 11% and 64% for predicting no change", "least_change_taken_as_resolved": "26%"}, "refractive index": {"bar": "missed, with an error in a change of 4.1% among films, against a bar of 3.5% and 19% for predicting no change", "least_change_taken_as_resolved": "7%"}, "dielectric constant κ": {"bar": "missed, with an error in a change of 37% (45% among films), against a bar of 15% and 90% for predicting no change", "least_change_taken_as_resolved": "57%"}, "Tauc gap": {"bar": "missed, with an error in a change of 23%, against a bar of 9% and 39% for predicting no change", "least_change_taken_as_resolved": "26%"}, "mean bond length": {"bar": "missed, with an error in a change of 2.7% among films, against a bar of 2% and 22% for predicting no change", "least_change_taken_as_resolved": "4%"}, "mean coordination number": {"bar": "missed, with an error in a change of 13% (15% among films), against a bar of 10% and 69% for predicting no change", "least_change_taken_as_resolved": "17%"}}}, "atoms_in_the_cell": {"Al": 20, "Na": 6, "O": 59, "Si": 10, "Y": 4}, "density_g_per_cm3": 2.914, "youngs_modulus_gpa": 79.029, "mean_coordination": 4.575, "mean_bond_length_angstrom": 1.938, "formation_energy_ev_per_atom": -3.102, "static_dielectric_constant": 6.959, "refractive_index": 1.601, "tauc_gap_ev": 5.898, "bulk_modulus_gpa": 52.725, "shear_modulus_gpa": 31.607, "electronic_dielectric_constant": 2.524, "hse06_gap_between_levels_at_gamma_ev": 5.218, "failures": [], "structure_from_the_learned_potential": {"cubic_cell_side_angstrom": 10.881, "positions_angstrom": {"Al": [[7.417, 7.859, 10.465], [10.871, 2.566, 10.501], [0.876, 5.721, 10.093], [5.681, 1.863, 2.818], [2.236, 3.063, 4.236], [9.138, 8.773, 4.753], [6.395, 9.202, 6.509], [9.105, 10.788, 6.651], [5.287, 2.086, 5.829], [0.238, 1.453, 2.411], [3.101, 0.465, 3.7], [3.251, 5.393, 1.774], [7.18, 9.965, 8.997], [9.943, 4.995, 8.148], [6.593, 5.195, 9.046], [0.777, 4.451, 1.99], [4.021, 3.5, 8.443], [7.959, 6.515, 5.945], [3.037, 0.96, 6.653], [0.662, 0.574, 8.4]], "Na": [[2.718, 1.658, 0.57], [4.932, 0.648, 9.08], [8.2, 2.209, 8.322], [10.715, 5.436, 5.118], [7.454, 6.112, 3.01], [4.546, 8.76, 0.598]], "O": [[4.785, 8.617, 5.875], [8.653, 3.366, 4.846], [0.72, 2.772, 1.246], [8.83, 7.1, 4.515], [6.844, 7.488, 6.852], [1.084, 1.473, 9.794], [10.818, 7.205, 10.496], [7.092, 0.687, 9.686], [8.193, 4.042, 2.389], [6.523, 4.186, 10.481], [3.278, 9.76, 2.793], [9.179, 2.204, 10.792], [6.15, 2.257, 1.164], [4.318, 2.821, 10.095], [6.663, 2.978, 6.579], [1.571, 1.503, 3.57], [8.296, 4.779, 8.856], [8.445, 8.655, 9.27], [7.371, 9.367, 4.776], [9.425, 1.736, 2.729], [9.667, 8.549, 1.542], [1.62, 3.868, 5.644], [10.641, 4.306, 10.076], [9.787, 9.17, 6.346], [0.896, 9.645, 8.654], [3.532, 7.096, 2.174], [6.241, 6.819, 9.663], [10.595, 3.554, 7.433], [1.44, 1.617, 7.04], [4.63, 4.45, 1.361], [7.551, 10.343, 7.284], [1.182, 8.282, 2.29], [5.639, 9.333, 8.302], [3.265, 8.389, 9.533], [4.331, 2.058, 7.379], [2.564, 7.936, 4.523], [10.26, 9.639, 3.77], [0.323, 10.778, 1.61], [6.928, 5.288, 5.201], [10.73, 3.851, 3.424], [3.05, 10.75, 8.096], [9.907, 0.692, 7.926], [2.336, 3.847, 8.208], [8.568, 0.701, 5.176], [4.057, 1.405, 2.573], [8.323, 6.668, 0.557], [2.902, 10.469, 5.385], [2.581, 8.349, 7.082], [2.351, 4.384, 2.979], [5.975, 2.941, 4.231], [10.382, 5.728, 1.685], [5.047, 4.935, 8.215], [6.884, 0.547, 3.005], [6.779, 9.355, 0.212], [5.827, 0.446, 5.389], [9.37, 6.193, 6.949], [0.543, 6.074, 8.402], [1.899, 5.276, 0.611], [3.532, 1.966, 5.066]], "Si": [[7.212, 0.114, 4.554], [1.264, 3.298, 7.115], [9.891, 7.071, 0.923], [9.221, 3.236, 3.33], [7.122, 3.709, 5.22], [10.849, 9.378, 2.32], [2.676, 8.266, 2.922], [5.325, 3.423, 0.347], [3.229, 8.869, 5.661], [2.478, 9.278, 8.474]], "Y": [[10.222, 8.011, 8.19], [7.808, 0.629, 0.769], [4.8, 7.365, 8.041], [8.617, 4.313, 0.286]]}}, "structure_relaxed_by_dft": {"cubic_cell_side_angstrom": 10.877, "positions_angstrom": {"Al": [[7.406, 7.852, 10.479], [10.865, 2.566, 10.497], [0.871, 5.722, 10.098], [5.69, 1.869, 2.812], [2.241, 3.069, 4.234], [9.145, 8.775, 4.746], [6.389, 9.183, 6.504], [9.093, 10.788, 6.656], [5.28, 2.089, 5.83], [0.243, 1.457, 2.41], [3.109, 0.475, 3.694], [3.256, 5.392, 1.773], [7.169, 9.954, 8.991], [9.945, 4.989, 8.15], [6.594, 5.196, 9.042], [0.781, 4.457, 1.994], [4.02, 3.487, 8.441], [7.966, 6.509, 5.939], [3.035, 0.953, 6.644], [0.653, 0.576, 8.393]], "Na": [[2.71, 1.667, 0.566], [4.913, 0.636, 9.092], [8.195, 2.208, 8.336], [10.732, 5.45, 5.126], [7.448, 6.139, 3.003], [4.534, 8.744, 0.564]], "O": [[4.784, 8.623, 5.862], [8.659, 3.367, 4.864], [0.71, 2.781, 1.248], [8.839, 7.1, 4.513], [6.846, 7.477, 6.845], [1.083, 1.477, 9.784], [10.799, 7.2, 10.492], [7.077, 0.68, 9.683], [8.191, 4.048, 2.404], [6.523, 4.178, 10.466], [3.286, 9.77, 2.789], [9.176, 2.194, 10.796], [6.162, 2.256, 1.158], [4.318, 2.806, 10.092], [6.655, 2.981, 6.583], [1.578, 1.508, 3.564], [8.3, 4.794, 8.861], [8.433, 8.649, 9.276], [7.369, 9.36, 4.771], [9.435, 1.74, 2.754], [9.663, 8.556, 1.541], [1.622, 3.865, 5.644], [10.634, 4.306, 10.072], [9.776, 9.17, 6.348], [0.887, 9.645, 8.65], [3.539, 7.099, 2.157], [6.235, 6.813, 9.669], [10.587, 3.544, 7.436], [1.432, 1.602, 7.03], [4.634, 4.446, 1.356], [7.54, 10.327, 7.28], [1.192, 8.292, 2.27], [5.631, 9.318, 8.304], [3.246, 8.361, 9.518], [4.326, 2.051, 7.378], [2.566, 7.933, 4.505], [10.276, 9.637, 3.767], [0.321, 10.785, 1.592], [6.931, 5.289, 5.192], [10.737, 3.864, 3.432], [3.055, 10.736, 8.081], [9.889, 0.691, 7.936], [2.331, 3.823, 8.21], [8.558, 0.699, 5.181], [4.062, 1.416, 2.564], [8.314, 6.661, 0.574], [2.9, 10.472, 5.372], [2.563, 8.352, 7.061], [2.358, 4.391, 2.981], [5.982, 2.94, 4.229], [10.393, 5.736, 1.699], [5.042, 4.93, 8.219], [6.886, 0.551, 3.004], [6.77, 9.348, 0.231], [5.817, 0.45, 5.385], [9.373, 6.181, 6.943], [0.544, 6.075, 8.403], [1.903, 5.275, 0.61], [3.534, 1.973, 5.065]], "Si": [[7.202, 0.114, 4.552], [1.259, 3.284, 7.111], [9.882, 7.069, 0.931], [9.228, 3.245, 3.347], [7.122, 3.71, 5.22], [10.852, 9.384, 2.309], [2.687, 8.272, 2.905], [5.33, 3.412, 0.343], [3.225, 8.871, 5.647], [2.469, 9.269, 8.461]], "Y": [[10.213, 8.001, 8.19], [7.803, 0.6, 0.763], [4.794, 7.355, 8.045], [8.606, 4.299, 0.295]]}}, "run_times": ["melt and quench on the learned potential PET-MAD-S 1.6 (with VASP's single points, to correct its pressure), 6 runs (99 atoms): 5,242 to 11,307 s each on 4 vCPUs (AMD EPYC, Intel Xeon).", "r²SCAN+rVV10 relaxation in VASP, 6 runs (99 atoms): 548 to 2,137 s each on 16 vCPUs (AMD EPYC, Intel Xeon).", "r²SCAN response to a field in VASP, 4 runs (99 atoms): 588 to 1,683 s each on 16 vCPUs (AMD EPYC, Intel Xeon).", "r²SCAN+rVV10 force constants in VASP, 4 runs (99 atoms): 723 to 1,589 s each on 16 vCPUs (AMD EPYC, Intel Xeon).", "r²SCAN+rVV10 elastic constants in VASP, 6 runs (99 atoms): 1,388 to 2,339 s each on 16 vCPUs (AMD EPYC, Intel Xeon).", "HSE06 levels in VASP, 4 runs (99 atoms): 131 to 197 s each on 16 vCPUs (AMD EPYC).", "r²SCAN optical spectrum in VASP, 4 runs (99 atoms): 577 to 911 s each on 16 vCPUs (AMD EPYC)."]}